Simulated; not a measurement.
{"formula": "Y4IrCu3", "space_group": "Pmm2", "property": "Mössbauer parameters", "of": {"nucleus": "193Ir"}, "method": {"name": "r²SCAN", "program": "dft", "known_error": "These runs use's own PAW data, which differ from the ground state's."}, "notes": ["Spin–orbit coupling is left out, which can move the gradients at and beside Ir. In our tests it moved some heavy elements' by next to nothing, and Bi's in Bi₂Se₃ by over half."], "structure": {"cell": {"a": 3.812, "b": 4.383, "c": 10.308}, "sites": [["Y", "1a", 0, 0, 0], ["Y", "1b", 0, 0.5, 0.2848], ["Y", "1c", 0.5, 0, 0.5117], ["Y", "1d", 0.5, 0.5, 0.7838], ["Ir", "1a", 0, 0, 0.7223], ["Cu", "1b", 0, 0.5, 0.571], ["Cu", "1c", 0.5, 0, 0.2135], ["Cu", "1d", 0.5, 0.5, 0.0778]], "relaxed_in": "r²SCAN", "starting_structure": "a calculated one from the Alexandria database"}, "values": {"sites": {"Ir": {"isomer_shift_mm_per_s": 2.22, "quadrupole_splitting_mm_per_s": -2.58, "Vzz_1e21_V_per_m2": -16.5, "asymmetry": 0.29, "Vzz_axis": "along b"}}}, "ground_state": {"method": "r²SCAN", "program": "dft", "energy_above_hull_meV_per_atom": 9, "magnetic_order": "none"}, "notes_on_the_results": {"notes": ["The parameters are for atoms at rest. Velocities are for the γ ray of 73 keV. The splitting has the sign of eQVzz, for the ground level's tabulated quadrupole moment Q of +751 mb (Stone, IAEA, INDC(NDS)-0833, 2021).", "By Löwdin's projections in the DFT code, Ir's d orbitals hold 8.24 electrons, and dxy + dx²−y² − (dxz + dyz)/2 − dz² is +0.01, with z along the axis of Vzz. These counts move charge from anions to cations, so they compare only between sites with like neighbours, and to about 0.03 electron. A positive imbalance makes Vzz more positive, but uneven p orbitals, which aren't counted, often outweigh it.", "The isomer shift is against Ir metal, from the density at the nucleus by a straight line that is fitted to the measured shifts of 7 sites. So few sites make the known error itself unsure, and five of them are complex ions, which we calculated in salts of our own choice."]}, "run_times": {"this_property": ["r²SCAN single point with electric field gradients (8 atoms, 2,340 k-points): 2.0 min on 4 vCPUs (Intel Xeon).", "r²SCAN single point with electric field gradients on a coarser k-mesh as a check (8 atoms, 1,120 k-points): 2.1 min on 4 vCPUs (Intel Xeon).", "r²SCAN single point (8 atoms, 528 k-points): 78 s on 4 vCPUs (AMD EPYC).", "Together these used 21 vCPU-minutes."]}}